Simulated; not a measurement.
{"formula": "CdO", "space_group": "Fm-3m", "property": "point defect", "of": {"defect": "N on O's site"}, "method": {"name": "r²SCAN supercell at one k-point, searched from several starting structures in PBEsol, corrected for its size, and set against HSE06's band edges, with the energies of the states that are stable or nearly so from a larger supercell of 128 atoms", "program": "VASP 6.6.1, with our DFT code for the band edges and the permittivity, and pydefect 0.10.1 for the correction", "known_error": "Twenty-four acceptors' levels were 0.26 eV from measured ones on average, and mostly too deep; formation energies were 0.5 eV off for Schottky and Frenkel pairs, nearly all in halides, and a like calculation of neutral oxygen vacancies was 0.8 eV off; those tests had no larger supercell and no host whose gap r²SCAN closes."}, "notes": ["N₂ and O₂ are taken as no richer than at 1000 K and 1 bar, and all else is at 0 K.", "Each charge's spin was chosen at a k-point that splits degenerate levels, and in PBEsol unless another came close there, so a higher one may be the true one. Only the nearest neighbours are listed, so longer bonds may be left out.", "The remaining notes are on the crystal's structure and ground state.", "The gap of an oxide of Zn, Cd, In or tetravalent Sn in r²SCAN is often half the real one."], "caution": "Some of these results are doubtful; see the notes after them.", "structure": {"cell": {"a": 4.706}, "sites": [["Cd", "4a", 0, 0, 0], ["O", "4b", 0.5, 0.5, 0.5]], "relaxed_in": "r²SCAN", "starting_structure": "a measured one from the Crystallography Open Database"}, "values": {"host_band_gap_eV": 0.9, "stable_charges": null, "transition_levels": [{"charges": "+1/0", "above_valence_band_eV": null, "below_conduction_band_eV": null}], "formation_energy_with_fermi_level_at_valence_band_top_eV": {"+1": null, "0": 3.2, "-1": 4.53}, "formation_energy_with_fermi_level_in_mid_gap_eV": null, "growth_for_these_energies": {"favours_the_defect": "most", "chemical_potentials_from_elements_at_0_K_eV": {"N": -1.03, "O": -2.51}, "in_equilibrium_with": ["elemental Cd", "N₂ gas at 1000 K and 1 bar"]}, "unpaired_electrons": {"+1": 2, "0": 1}}, "ground_state": {"method": "r²SCAN", "program": "our DFT code", "energy_above_hull_meV_per_atom": 0, "magnetic_order": "none"}, "notes_on_the_results": {"notes": ["Charges from +1 to −1 were calculated, in a supercell of 54 atoms whose images lie 10.0 Å apart. There, at one mean-value k-point, away from Γ, VASP relaxed nine defect structures with PBEsol, and then, with r²SCAN, the best at each charge that the defect held. A relaxation stops, often at its first step in the second functional, once it is predicted to gain under 4 meV more in the first or 8 meV in the second, and that gain is counted. One that runs out of steps may have up to 50 meV left. The size correction (after Kumagai and Oba) uses a static permittivity of 17.4. That permittivity may not be converged.", "Aligned by the mean electrostatic potential, HSE06's valence-band top lies 0.71 eV below r²SCAN's, and its conduction-band bottom 0.13 eV above r²SCAN's, whose gap is 0.06 eV with the supercell's settings. Unless it is said below, a deep level stays put while those edges move, so its depth changes by that edge's shift.", "With r²SCAN, VASP also relaxed the states that are stable or nearly so in a larger supercell, of 128 atoms whose images lie 13.3 Å apart, and corrected them likewise. That changed their energies by +0.07 eV at +1 and +0.08 eV at 0. The results include those changes, while the structures and any other state's energy are the first cell's. Counting from the valence-band top, the first cell alone gave (+1/0) at 0.87 eV. Not all of that is settled.", "No negative state was found to be stable in the gap (though the crossing (0/−1) lies only 0.43 eV inside the conduction band).", "At a charge of 0, with one unpaired electron and 50% of the atoms' spin on one N, it has 6 Cd at 2.36 Å, where O had 6 Cd at 2.35 Å. At a charge of +1, with two unpaired electrons and 46% of the atoms' spin on one N, it has 6 Cd at 2.39 to 2.41 Å, where O had 6 Cd at 2.35 Å.", "This method gives each carrier all of its band edge's move from r²SCAN to HSE06, or none of it, though a carrier may really take a part. Carriers that several atoms near the defect share, or that spread widely only in the larger supercell, are given none, which may leave the calculated state too low at a charge of +1 and 0. So the energy at a charge of +1 turns on that, and isn't settled. That leaves the list of stable charges, the formation energy in mid-gap and the level (+1/0) unsettled.", "These numbers aren't settled, and are only for information. The charges that came out stable are +1 and 0. With the Fermi level at the valence-band top, the formation energy came out at 2.32 eV at a charge of +1. Counted from the valence-band top, the runs put the level (+1/0) at 0.88 eV. In mid-gap the formation energy came out at 2.77 eV.", "The remaining notes are on the crystal's structure and ground state.", "Learned potentials relaxed some other structures of this formula and put them higher, and DFT didn't calculate them, so one may still be lower."]}, "run_times": {"this_property": ["Our DFT code, r²SCAN single point, 2 runs (2 atoms): 4 s (7×7×7 k-mesh) and 4 s (11×11×11 k-mesh) on 4 vCPUs (AMD EPYC).", "Our DFT code, r²SCAN single point with band energies, 3 runs (2 atoms): from 6 s (10×10×10 k-mesh, bands at 5 k-points) to 7 s (10×10×10 k-mesh, bands at 146 k-points) on 4 vCPUs (Intel Xeon), summing to 19 s.", "Our DFT code, HSE06 single point (2 atoms, 8×8×8 k-mesh): 4 s on 16 vCPUs (AMD EPYC).", "Our DFT code, r²SCAN DFPT Γ-point phonons, permittivity and Born charges with their ground state (2 atoms, 10×10×10 k-mesh, further k-points of its own for the field's response): 27 s on 4 vCPUs (Intel Xeon).", "pydefect, finite-size charge corrections, 10 runs: 2 to 3 s each on 4 vCPUs (Intel Xeon), summing to 21 s.", "Its runs, timed or not, include those on the perfect crystal, and any on an element, but not those behind its hull of competing phases."]}}